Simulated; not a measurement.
{"formula": "HfZrTiPd4As4", "space_group": "Pm", "property": "lattice thermal conductivity", "of": {"temperature_K": 600}, "method": {"name": "the phonons' Boltzmann equation with three-phonon, four-phonon and isotope scattering but none by electrons, and wave-like tunnelling between branches, on forces from r²SCAN", "program": "The DFT code, phono3py 4.13 and FourPhonon 1.3, with our own scripts for the force constants", "known_error": "In our test on six metals, against the lattice's part in published calculations that have the electrons' scattering, three came within 15% and three were about 2 to 4 times too high, and four carbides and nitrides that we checked for their high values were 4 to 9 times too high."}, "notes": ["Hf and Zr are ordered here on sites with like surroundings, over which a real sample may mix them at random. The conductivity is the ordered model's. Scattering by disorder is left out, so the disordered alloy's may be several times lower, above all where it mixes unlike masses.", "The conductivity is a mean over directions, for the perfect lattice as it is at 0 K, whether or not that survives to this temperature.", "The force constants were fitted to the forces in 142 randomly displaced supercells, without the long-range forces of Born charges, which need a gap.", "In r²SCAN the crystal has no gap, or one of under 0.1 eV. Heat that electrons carry, which is most of a good metal's, is left out, and so is their scattering of phonons. In our test, InAs, InSb and black phosphorus, whose calculated gaps are under 0.1 eV, came within 13% of their measured conductivities. Cu, TiC and θ-TaN came within 15% of the lattice's part in published calculations that have that scattering, but W was 4 times as high. Al was about 2 to 3.5 times as high as published even without it. TiN, HfN, TaC and NbC, which were checked for their high values, were 4 to 9 times as high as published lattice parts.", "The strongest bonds set the cubic forces' share, which says little of a loosely held atom.", "The carriers' medians are weighted by the heat that each mode carries, and that of the free path needn't be the product of the other two. These medians follow whichever modes still carry the heat, so more scattering can raise them.", "Branches are counted from the lowest at each wavevector.", "The phonons' mesh has 819 wavevectors, and a listed mode's share of the heat is that of all its equivalent wavevectors together. The modes nearest Γ also stand for the longer waves that the mesh misses, so their shares, and those of the lowest frequencies, depend on the mesh.", "Tunnelling between branches is in the conductivity, and is left out of the shares of the heat and of the medians.", "An element's sites are numbered in the order in which the structure lists them.", "The heat capacity and the diffusivity too are the vibrations' alone.", "The supercells' electrons are smeared by 0.2 eV, which weakens any anomaly that comes from the Fermi surface.", "Wavevectors q are in the reciprocal axes of the conventional cell.", "The values leave out spin–orbit coupling."], "values": {"conductivity_W_per_m_K": 1.5, "conductivity_by_axis_W_per_m_K": {"a": 1.2, "b": 1.6, "c": 1.6}, "principal_conductivities_W_per_m_K": [1.2, 1.6, 1.6], "isotopically_pure_conductivity_W_per_m_K": 1.5, "conductivity_in_100_nm_grains_W_per_m_K": 1.1, "conductivity_by_axis_within_one_100_nm_grain_W_per_m_K": {"a": 0.95, "b": 1.2, "c": 1.2}, "frequency_below_which_heat_is_carried_in_100_nm_grains_cm-1": {"50%": 45, "90%": 84}, "percent_of_heat_by_the_lowest_three_branches_in_100_nm_grains": 83, "lattice_thermal_diffusivity_mm2_per_s": 0.63, "isochoric_heat_capacity_MJ_per_m3_K": 2.33, "heat_carriers": {"median_free_path_nm": 24, "median_speed_km_per_s": 2.3, "median_lifetime_ps": 8.4, "percent_of_heat_capacity_that_carries_half_the_heat": 0.4}, "frequency_below_which_heat_is_carried_cm-1": {"50%": 41, "90%": 75}, "percent_of_heat_by_frequency_cm-1": {"0 to 20": 10, "20 to 40": 37, "40 to 60": 30, "60 to 80": 13, "80 to 100": 3, "100 to 120": 1, "over 120": 4}, "percent_of_heat_by_branch": {"1": 29, "2": 24, "3": 33, "4": 4, "5": 2, "6": 1, "7 to 33": 6}, "modes_that_carry_the_most_heat": [{"branch": 3, "at": "q = (0, 1/13, 0)", "equivalent_wavevectors": 2, "frequency_cm-1": 31, "speed_km_per_s": 4.5, "lifetime_ps": 26, "percent_of_heat": 4.3}, {"branch": 3, "at": "q = (0, 0, 1/7)", "equivalent_wavevectors": 2, "frequency_cm-1": 32, "speed_km_per_s": 5.0, "lifetime_ps": 20, "percent_of_heat": 3.8}, {"branch": 3, "at": "q = (1/9, 0, 0)", "equivalent_wavevectors": 2, "frequency_cm-1": 26, "speed_km_per_s": 4.4, "lifetime_ps": 26, "percent_of_heat": 3.4}, {"branch": 3, "at": "q = (0, 1/13, 1/7)", "equivalent_wavevectors": 4, "frequency_cm-1": 44, "speed_km_per_s": 4.6, "lifetime_ps": 11, "percent_of_heat": 3.2}, {"branch": 3, "at": "q = (1/9, 1/13, 0)", "equivalent_wavevectors": 4, "frequency_cm-1": 42, "speed_km_per_s": 4.3, "lifetime_ps": 8.3, "percent_of_heat": 2.1}, {"branch": 3, "at": "q = (1/9, 0, 1/7)", "equivalent_wavevectors": 2, "frequency_cm-1": 41, "speed_km_per_s": 4.7, "lifetime_ps": 15, "percent_of_heat": 2.0}, {"branch": 3, "at": "q = (1/9, 0, −1/7)", "equivalent_wavevectors": 2, "frequency_cm-1": 38, "speed_km_per_s": 4.5, "lifetime_ps": 15, "percent_of_heat": 1.9}, {"branch": 2, "at": "q = (0, 0, 1/7)", "equivalent_wavevectors": 2, "frequency_cm-1": 16, "speed_km_per_s": 2.5, "lifetime_ps": 39, "percent_of_heat": 1.8}], "heat_capacity_weighted_anharmonic_linewidth_percent_of_frequency": 4.0, "cubic_forces_at_classical_thermal_displacements_percent_of_harmonic": 27, "four_phonon_percent_of_heat_carrying_phonons_scattering": 8, "tunnelling_percent_of_conductivity": 12}, "structure": {"cell": {"a": 6.504, "b": 3.872, "c": 7.668, "beta": 90.74}, "sites": [["Hf", "1a", 0, 0, 0], ["Zr", "1b", 0.0848, 0.5, 0.3807], ["Ti", "1b", 0.5811, 0.5, 0.5091], ["Pd", "1a", 0.3968, 0, 0.253], ["Pd", "1a", 0.9048, 0, 0.6326], ["Pd", "1b", 0.1773, 0.5, 0.7536], ["Pd", "1b", 0.6891, 0.5, 0.1215], ["As", "1a", 0.3235, 0, 0.5755], ["As", "1a", 0.7895, 0, 0.3206], ["As", "1b", 0.2882, 0.5, 0.0647], ["As", "1b", 0.7578, 0.5, 0.8056]], "relaxed_in": "r²SCAN", "starting_structure": "a calculated one from the Open Quantum Materials Database"}, "ground_state": {"method": "r²SCAN", "program": "dft", "energy_above_hull_meV_per_atom": 6, "magnetic_order": "none"}, "notes_on_the_results": {"notes": ["The direction of the lowest principal value lies 15° from a.", "The conductivity would be 8% higher without four-phonon scattering, and unchanged in the relaxation-time approximation.", "Our own correction for the longest sound waves, which phono3py's mesh samples poorly, gives 15% of the conductivity.", "The grains' walls are taken to scatter every phonon. The conductivity in grains includes 0.18 W/(m K) of tunnelling, which was calculated again with the walls' scattering added to the modes' widths. The values by axis within one grain include tunnelling.", "Tunnelling isn't calculated again for the mean values without four-phonon scattering and with one isotope of each element, but is held at 0.18 W/(m K).", "By the fitted force constants, the lowest optical mode at Γ is 74 cm⁻¹, moving the atoms mostly along b, with 77% of its kinetic energy on Pd (22% on Pd4 and 21% on Pd2) and 22% on As; and the lowest mode of the waves that double the cell, at q = (0, 0, 1/2), is 47 cm⁻¹, moving the atoms mostly along b, with 51% of its kinetic energy on Pd (20% on Pd4 and 16% on Pd1), 28% on As (12% on As2) and 11% on Zr. A mode can be low because its atoms are heavy, so these shares needn't show which atom is held most loosely.", "A separate calculation of its harmonic spectrum, by frozen waves, found no imaginary mode at its own wavevectors."]}, "run_times": {"this_property": ["Drawing of randomly displaced supercells: 2 s on 4 vCPUs (AMD EPYC).", "r²SCAN single point, 146 runs: from 13 s (33 atoms, 36 k-points) to 3.8 min (55 atoms, 4×4×4 k-mesh) on 16 vCPUs, summing to 1.8 h.", "phono3py and FourPhonon, phonon Boltzmann transport with three-phonon scattering and randomly sampled four-phonon processes, after a fit of force constants to given forces (11 atoms, 819 three-phonon q-points): 5.8 min on 16 vCPUs (AMD EPYC).", "Together these used 30 vCPU-hours."]}}